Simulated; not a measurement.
{"formula": "NH4V(NH3)O(PO4)", "space_group": "P2_1", "property": "relaxed structure and formation energy", "method": {"name": "r²SCAN+U+rVV10 (U = 1 eV on V)", "program": "dft", "known_error": "On molecular and organic crystals with hydrogen in our tests, none with a Hubbard U, it put 14 formation energies 0.1 eV per atom below their measured enthalpies, and made volumes 5% too small, on average. Its competing phases and elements may have used one too. Put on one zero, their energies agreed within 0.13 meV per atom in nine of ten, but about one magnetic run in fifty ended in another state."}, "notes": ["The hull is built from a list of measured and predicted phases of these elements, in the same method. Most of those were relaxed by a learned potential and then loosely by DFT, which in a few left the potential's cell as it was.", "The energies of the metals with a U, and of O₂, F₂ and Cl₂, each have a shift that is fitted to measured formation enthalpies.", "The formation energy leaves out zero-point energy, which matters with so much hydrogen, and in our tests those of compounds rich in N–H bonds lay 0.06 to 0.19 eV per atom below their measured enthalpies.", "A label such as O1 counts that element's sites, in the structure's order.", "Our list of phases has no other structure of this formula, so none was compared.", "In our tests on six oxides and oxyhalides of Ti or V with one d electron, the gap in r²SCAN with a U was 0.1 to 0.7 eV too narrow in three, but about 0.8 too wide in the three whose measured gaps are only 0.1 to 0.2 eV.", "r²SCAN+U+rVV10 can choose the wrong magnetic order, or give one to a crystal that really has none.", "A U can give moments to a compound with one d electron that really has none, as it does the metal SrVO₃, and VO₂, whose ions really pair."], "caution": "Some of these results are doubtful; see the notes after them.", "structure": {"cell": {"a": 6.727, "b": 4.869, "c": 8.317, "beta": 90.19}, "sites": [["V", "2a", 0.1472, 0, 0.3364], ["P", "2a", 0.1293, 0.0453, 0.7242], ["O", "2a", 0.0323, 0.7182, 0.1894], ["O", "2a", 0.0782, 0.7394, 0.7258], ["O", "2a", 0.1214, 0.1679, 0.5499], ["O", "2a", 0.3282, 0.1426, 0.245], ["O", "2a", 0.3334, 0.0849, 0.7991], ["N", "2a", 0.3333, 0.5652, 0.9837], ["N", "2a", 0.3351, 0.6898, 0.4396], ["H", "2a", 0.2052, 0.5927, 0.0502], ["H", "2a", 0.2608, 0.5191, 0.4774], ["H", "2a", 0.3479, 0.7272, 0.9057], ["H", "2a", 0.3243, 0.3865, 0.9163], ["H", "2a", 0.437, 0.6328, 0.3546], ["H", "2a", 0.4134, 0.7566, 0.5371], ["H", "2a", 0.4522, 0.5568, 0.0611]], "relaxed_in": "r²SCAN+U+rVV10 (U = 1 eV on V)", "before_relaxation": {"source": "a measured one from the Crystallography Open Database", "space_group": "P2_1", "cell": {"a": 6.777, "b": 4.915, "c": 8.455, "beta": 91.11}, "sites": [["V", "2a", 0.1406, 0, 0.3403], ["P", "2a", 0.1328, 0.0479, 0.7227], ["O", "2a", 0.0269, 0.7201, 0.1947], ["O", "2a", 0.0806, 0.7452, 0.7219], ["O", "2a", 0.1266, 0.1689, 0.5514], ["O", "2a", 0.3174, 0.1399, 0.2474], ["O", "2a", 0.3336, 0.0845, 0.8009], ["N", "2a", 0.3224, 0.5627, 0.9882], ["N", "2a", 0.3326, 0.6928, 0.4378], ["H", "2a", 0.216, 0.5983, 0.044], ["H", "2a", 0.265, 0.5603, 0.48], ["H", "2a", 0.33, 0.7143, 0.921], ["H", "2a", 0.331, 0.4003, 0.948], ["H", "2a", 0.391, 0.6323, 0.373], ["H", "2a", 0.401, 0.7643, 0.5], ["H", "2a", 0.421, 0.5853, 0.049]]}}, "values": {"formation_energy_eV_per_atom": -1.362, "energy_above_hull_meV_per_atom": 0, "band_gap_eV": 2.54, "gap_is_direct": false, "least_direct_gap_eV": 2.56, "density_g_per_cm3": 2.4, "volume_Å3_per_atom": 8.51, "magnetic_order": "ferromagnetic", "kind_of_order_is_decided_in_this_method": false, "net_moment_μB_per_formula_unit": 1.0, "dimensions_of_bonding": 1, "is_polar": true, "nearest_neighbours_Å": {"N–H": 1.02, "P–O": 1.52, "V–O": 1.6}, "neighbours": {"V": "4 O (1 at 1.60 and 3 at 1.96 to 1.99 Å) and 1 N at 2.15 Å [distorted VO₄N square pyramid; 1 more O at 2.60 Å]", "P": "4 O at 1.52 to 1.57 Å", "O1, O2 and O3": "1 P at 1.53 to 1.57 Å and 1 V at 1.96 to 1.99 Å (P–O–V 111 to 138°)", "O4": "1 V at 1.60 Å", "O5": "1 P at 1.52 Å", "N1": "4 H (3 at 1.03 and 1 at 1.04 Å)", "N2": "3 H at 1.02 Å and 1 V at 2.15 Å", "H1, H3, H4 and H7": "1 N at 1.03 to 1.04 Å, facing 1 O at 1.75 to 1.96 Å (N–H···O 162 to 175°)", "H2 and H5": "1 N at 1.02 Å, facing 1 O at 2.02 to 2.04 Å (N–H···O 169 to 178°)", "H6": "1 N at 1.02 Å, facing 1 O at 2.57 Å (N–H···O 147°)"}, "lowest_mixture_of_other_formulas": [{"formula": "(NH4)7(HPO4)2(PO4)", "space_group": "P2_1", "share_of_atoms": 0.542, "formation_energy_eV_per_atom": -1.059, "structure_is_from": "the Materials Project"}, {"formula": "(NH4)4P2O7", "space_group": "C2/c", "share_of_atoms": 0.227, "formation_energy_eV_per_atom": -1.1, "structure_is_from": "the Materials Project"}, {"formula": "V4O3(PO4)2", "space_group": "P-1", "share_of_atoms": 0.133, "formation_energy_eV_per_atom": -2.555, "structure_is_from": "our own calculations"}, {"formula": "V2O3", "space_group": "C2/c", "share_of_atoms": 0.078, "formation_energy_eV_per_atom": -2.526, "structure_is_from": "the Materials Project"}, {"formula": "N2", "share_of_atoms": 0.021}], "energy_above_that_mixture_meV_per_atom": -2}, "measured": ["Measured at an unlisted temperature: a = 6.777 Å, b = 4.915 Å, c = 8.455 Å and β = 91.11° (Fratzky et al., Acta Crystallographica C, 1999; COD 2008133). The relaxed volume is 3.2% smaller. In the measured cell, the relaxed fractional coordinates put every atom but H within 0.09 Å of its measured place, and every H within 0.36 Å. A measured place of H is often rough, above all where it was found with X-rays, which hardly see H and put it too near the atom that it is bonded to."], "notes_on_the_results": {"notes": ["DFT reaches this structure both by itself and after a learned potential has taken the relaxation's first steps. No distortion of lower symmetry was looked for, except any that an order of spins or orbitals brings, so the crystal may be unstable against one.", "The lowest orders that were compared lie within 1 meV per magnetic atom of each other, so in this method the crystal would order only below about 10 K, if at all, unless other pairs of spins couple more strongly.", "Through its 4 O and 1 N, V shares corners with 3 P. Through its 4 O, P shares corners with 3 V.", "The strongest bonds, judged by their lengths, form chains and separate NH₄ groups, and the shortest contact between those is O–H at 1.75 Å. Between atoms other than H it is O–N at 2.76 Å.", "The formation energy is relative to V's fitted energy, black P (measured enthalpies usually start from red P or else from white P, which lies higher), O₂'s fitted energy, N₂ molecules and H₂ molecules.", "The relaxed crystal is itself among the listed phases, one from the Materials Project, and the Materials Project or the COD lists a sample in its space group.", "The magnetic order is undecided, since the lowest states are too close to rank with confidence.", "Occupations of the d shells' natural orbitals, out of 1 for each spin, with U = 1 eV on V: V, majority 0.99, 0.38, 0.30, 0.29, 0.23 and minority 0.32, 0.24, 0.22 × 2, 0.07.", "The electrons with a U may settle in several states, and this is the lowest that a search found in this cell.", "The band gap is indirect, from a point near k = (0, 0.29, 0.5) to the zone-boundary point k = (0, 0, 0.5). Both edges of the gap belong to the majority spin. The least direct gap within one spin lies at a point near k = (0, 0.23, 0.5). Here k is in the reciprocal axes of the conventional cell."]}, "run_times": {"relaxation_and_ground_state": ["The learned potential PET-OMat, first guess at the structure, which DFT may not use (32 atoms): 11 s on 4 vCPUs (AMD EPYC).", "r²SCAN+U+rVV10 single point, 18 runs (spin-polarised): from 8 s (32 atoms, 36 k-points) to 23 s (64 atoms, 24 k-points, light settings) on 16 vCPUs, summing to 4.5 min.", "r²SCAN+U+rVV10 single point (32 atoms, 36 k-points, light settings): 14 s on 4 vCPUs (AMD EPYC).", "r²SCAN+U+rVV10 search for the lowest filling of the orbitals, 3 runs (32 atoms, 12 k-points, spin-polarised, light settings): 30 to 32 s each on 4 vCPUs (AMD EPYC), summing to 92 s.", "r²SCAN+U+rVV10 relaxation, 5 runs (spin-polarised): from 32 s (32 atoms, 144 k-points, 2 steps) to 85 s (64 atoms, 84 k-points, 2 steps) on 16 vCPUs (AMD EPYC), summing to 3.6 min.", "r²SCAN+U+rVV10 single point with band energies, 3 runs (32 atoms, 168 k-points, spin-polarised): from 30 s (bands at 34 k-points) to 44 s (bands at 86 k-points) on 16 vCPUs (AMD EPYC), summing to 1.8 min.", "Together these used 2.8 vCPU-hours."]}}